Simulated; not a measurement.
{"material": "amorphous Zn₃₉In₃₁Zr₃₀ oxide", "nominal_atomic_percent": {"In": 12.63, "O": 59.27, "Zn": 15.89, "Zr": 12.22}, "how_its_cells_were_made": "The learned potential PET-MAD-S 1.6 cooled 6 melts of about 98 atoms (starting temperature 3500 to 4200 K) at 77 to 250 K/ps, with its pressure corrected to DFT's, to 45% of their starting temperature, and then to 300 K in a few ps. VASP, in r²SCAN+rVV10 without spin, then relaxed each glass's atoms and volume at 0 K. Springs kept the hot anions from pairing. So fast a quench leaves more disorder than a real glass has, and the composition may really crystallise or unmix.", "cell": "Number 6 of 6. One cell's values scatter about the glass's.", "atoms_in_the_cell": {"In": 12, "O": 58, "Zn": 16, "Zr": 12}, "structure": {"method": "A learned potential's quench, last relaxed in r²SCAN+rVV10 by our DFT code.", "cubic_cell_side_angstrom": 10.781, "positions_angstrom": {"In": [[10.73, 3.99, 1.81], [3.02, 5.54, 3.27], [1.67, 7.18, 0.84], [3.43, 7.39, 8.94], [5.18, 10.56, 7.22], [4.96, 10.68, 2.49], [2.68, 2.45, 1.29], [3.07, 2.65, 5.64], [6.63, 5.82, 7.91], [10.34, 8.59, 6.39], [1.36, 5.21, 6.54], [8.05, 2.59, 3.55]], "O": [[6.92, 10.29, 5.85], [5.71, 9.92, 0.58], [0.2, 6.62, 5.44], [2.5, 4.43, 4.92], [7.29, 6.16, 3.72], [4.3, 6.64, 1.57], [10.46, 2.17, 8.49], [4.62, 1.75, 6.55], [8.66, 7.87, 5.45], [7.87, 1.42, 10.43], [6.73, 10.35, 8.83], [0.77, 8.74, 2.02], [6.53, 4.54, 1.16], [3.01, 0.1, 3.08], [4.54, 9.1, 8.85], [1.13, 2.56, 2.81], [1.52, 1.3, 5.64], [3.81, 9.61, 5.92], [7.33, 7.56, 1.2], [4.82, 1.7, 1.22], [0.11, 5.02, 8.36], [2.57, 3.61, 7.6], [2.74, 6.8, 7.06], [8.04, 5.1, 6.32], [9.32, 1.44, 4.65], [7.99, 2.03, 7.36], [6.25, 3.4, 4.12], [2.65, 7.5, 4.03], [10.55, 10.73, 0.27], [9.29, 5.08, 0.43], [8.61, 9.23, 10.36], [8.28, 4.53, 8.95], [3.59, 3.59, 10.07], [5.66, 7.34, 6.71], [6.7, 0.98, 2.97], [6.05, 3.12, 9.73], [10.48, 7.48, 10.76], [1.0, 3.2, 0.11], [4.83, 6.19, 4.33], [5.77, 8.98, 3.55], [0.66, 9.46, 4.97], [8.8, 10.07, 2.55], [1.26, 5.65, 2.14], [9.28, 4.4, 3.37], [2.37, 0.66, 0.3], [1.39, 10.64, 8.62], [10.5, 3.89, 5.81], [5.35, 4.44, 7.08], [10.54, 7.76, 8.25], [2.65, 5.92, 10.21], [9.72, 10.36, 7.57], [3.83, 4.05, 2.01], [5.38, 6.44, 9.65], [2.01, 8.64, 10.12], [4.43, 1.03, 8.98], [7.86, 7.2, 8.85], [8.92, 2.62, 1.55], [9.62, 7.08, 2.93]], "Zn": [[1.72, 4.25, 9.42], [3.1, 10.35, 9.6], [0.75, 7.86, 3.81], [2.31, 10.39, 4.84], [8.99, 0.7, 1.21], [7.45, 10.23, 3.9], [8.28, 5.7, 2.02], [8.44, 0.6, 8.73], [6.07, 4.92, 5.22], [5.48, 3.07, 2.47], [8.49, 0.61, 6.14], [0.56, 0.9, 7.24], [0.24, 2.36, 4.5], [7.03, 8.39, 6.07], [0.69, 1.45, 10.06], [1.63, 10.39, 1.72]], "Zr": [[4.63, 5.06, 0.22], [9.61, 6.25, 9.38], [6.74, 8.58, 10.04], [9.32, 3.5, 7.41], [3.88, 7.63, 5.62], [9.37, 8.49, 1.55], [0.06, 9.35, 9.51], [4.5, 3.04, 8.25], [5.9, 7.2, 2.74], [5.86, 0.96, 10.37], [9.17, 5.9, 4.8], [7.85, 3.54, 10.72]]}}, "density": {"method": "The volume that VASP's r²SCAN+rVV10 gave after the learned potential's quench.", "known_error": "It was 4% from the measured density (root mean square) in 45 oxide glasses and dense films.", "g_per_cm3": 5.89}, "thermal_conductivity": {"method": "Calculated by the harmonic theory of Allen and Feldman, in r²SCAN+rVV10 without spin, by our plane-wave PAW DFT code. That relaxed the cell's atoms again at its volume, to 0.003 eV/Å, and found its force constants by perturbation theory, at 500 eV and Γ. They were interpolated to 4×4×4 wavevectors, with the long-ranged forces of the Born charges. A mode's diffusivity sums its couplings to the others by the heat flux, and we gave that sum's delta function a Gaussian's standard deviation of 0.98 meV, which is four spacings of the lower half of the modes. The modes have Bose–Einstein statistics, and the structure is frozen at every temperature. Anharmonicity, the long free paths of sound waves, any electrons' heat and a film's interfaces are left out.", "known_error": "It usually reads low, and it failed its check on films. For about 55 bulk oxide glasses at room temperature, it gave a median 0.8 of the measured value, and 0.65 to 1.1 for eight in ten. About a quarter of those were measured as diffusivities, which we multiplied by our own heat capacities. For 19 oxide and nitride films the median was 0.8 too, but that range was 0.5 to 1.6, and it predicted the changes between one laboratory's films no better than assuming none. In–Zn and In–Ga–Zn oxides read 0.45 to 0.75, and no oxide of Hf or Zr could be checked. Other temperatures are nearly unchecked, and the cold values can be much lower still, as Si₃N₄'s was at 100 K.", "at_300_k_w_per_m_k": 0.869, "along_x_y_and_z_at_300_k_w_per_m_k": [0.83, 0.891, 0.888], "by_temperature_w_per_m_k": {"100 K": 0.478, "150 K": 0.637, "200 K": 0.745, "250 K": 0.819, "300 K": 0.869, "400 K": 0.93, "500 K": 0.963, "600 K": 0.982}}, "dielectric_response": {"method": "Perturbation theory in r²SCAN+rVV10 by our DFT code, on a shifted 2×2×2 mesh, with the ions' part from the harmonic modes at Γ. One soft mode can dominate that part in a cell.", "known_error": "These weren't themselves checked against measurements. In 356 oxide cells both constants were a median 2% above those of a method in VASP, whose static constant erred by about 25% against measured oxides. That one was 1.6 to 1.8 times too high for five of nine films with much La or Zr, and only 0.4 to 0.6 of the four highest measured constants, those of Nb₂O₅, SrTa₂O₆, LaLuO₃ and a bismuth borate.", "electronic_dielectric_constant": 4.36, "static_dielectric_constant": 19.8, "mean_born_charges_e": {"In": 3.31, "O": -2.29, "Zn": 2.18, "Zr": 4.87}}, "notes_on_the_results": {"remarks": ["1 of the 6 melts showed Bragg peaks at first, and ended amorphous only when cooled again, faster."]}, "run_times": ["r²SCAN+rVV10 relaxation, perturbation theory with a field and Allen–Feldman sums in our DFT code (98 atoms): 573 s on 16 vCPUs (AMD EPYC)."]}